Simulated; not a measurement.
{"formula": "Tl2NiCl2F2", "space_group": "C2/m", "property": "electric field gradients and quadrupole couplings", "method": {"name": "r²SCAN+U+rVV10 (U = 2.4 eV on Ni)", "program": "our DFT code", "known_error": "In our tests on 74 crystals, none a known magnet or with a U, 83 quadrupole couplings lay typically 10% from the measured ones, but small ones can be far off, and in four salts with nearly degenerate d orbitals Fe's Mössbauer splittings were mostly 1.6 to 3 times too large."}, "notes": ["The gradients are for atoms at rest. Vzz is the tensor's principal value of largest size. A coupling is the size of eQVzz/h, for the isotope's tabulated quadrupole moment Q (Stone, IAEA, INDC(NDS)-0833, 2021).", "Spin–orbit coupling is left out, which can move the gradients at and beside Tl. In our tests it moved some heavy elements' by next to nothing, and Bi's in Bi₂Se₃ by over half.", "The gradient at Ni is less sure than the known error says. In our repeats of gradients over 0.3 × 10²¹ V/m² that passed our other checks, our DFT code's and VASP's sizes differed by over a quarter at 17 of 48 sites of Ni and 12 of 44 of Ir, against 4% of all others.", "We haven't compared a gradient at Tl with measurement, so the known error doesn't cover it.", "The gradients are those of the magnetic state, whose order, uneven filling of the orbitals or slight distortion can give a site a gradient or an asymmetry that the structure's symmetry forbids. Where it makes a site's atoms differ, the largest is given. An NQR line leaves out the hyperfine field of that order, which would split it.", "The remaining notes are on the crystal's structure and ground state.", "In our tests on five chlorides and bromides, the gap in r²SCAN with a U was up to 1.5 eV too narrow. We have tested no fluoride, whose gap may be several eV too narrow.", "r²SCAN+U+rVV10 can choose the wrong magnetic order, or give one to a crystal that really has none."], "structure": {"cell": {"a": 12.323, "b": 3.6, "c": 7.629, "beta": 120.38}, "sites": [["Tl", "4i", 0.1725, 0, 0.7125], ["Ni", "2a", 0, 0, 0], ["Cl", "4i", 0.4467, 0, 0.7515], ["F", "4i", 0.1738, 0, 0.0534]], "relaxed_in": "r²SCAN+U+rVV10 (U = 2.4 eV on Ni)", "starting_structure": "a calculated one from the Alexandria database"}, "values": {"sites": {"Tl": {"Vzz_1e21_V_per_m2": -8.88, "asymmetry": 0.1}, "Ni": {"Vzz_1e21_V_per_m2": -5.56, "asymmetry": 0.06, "isotope": "61Ni", "quadrupole_coupling_size_MHz": 21.8, "highest_NQR_line_MHz": 10.9}, "Cl": {"Vzz_1e21_V_per_m2": -5.38, "asymmetry": 0.54, "Vzz_axis": "at 87° to its shortest bond (to Ni)", "isotope": "35Cl", "quadrupole_coupling_size_MHz": 10.6, "highest_NQR_line_MHz": 5.57}, "F": {"Vzz_1e21_V_per_m2": 5.79, "asymmetry": 0.21}}}, "ground_state": {"method": "r²SCAN+U+rVV10", "program": "our DFT code", "energy_above_hull_meV_per_atom": 45, "magnetic_order": "antiferromagnetic"}, "notes_on_the_results": {"notes": ["By Löwdin's projections, Cl's p orbital along the axis of Vzz holds 1.87 electrons, and the two across it 1.83 each on average. These counts move charge from anions to cations, so they compare only between sites with like neighbours, and to about 0.03 electron. In our tests an imbalance of under 0.2 electron followed the gradient poorly."]}, "run_times": {"this_property": ["Our DFT code, r²SCAN+U+rVV10 single point with electric field gradients (14 atoms, 150 k-points, spin-polarised): 35 s on 16 vCPUs (Intel Xeon).", "Our DFT code, r²SCAN+U+rVV10 single point (14 atoms, 150 k-points, spin-polarised): 48 s on 16 vCPUs (Intel Xeon).", "Together these used 22 vCPU-minutes."]}}